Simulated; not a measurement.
{"formula": "Na3(SeO4)F", "space_group": "P-43m", "property": "band gap", "method": {"name": "HSE06, without phonons or spin–orbit coupling, but for the values that name the coupling", "program": "dft"}, "structure": {"cell": {"a": 4.998}, "sites": [["Na", "3c", 0, 0.5, 0.5], ["Se", "1a", 0, 0, 0], ["O", "4e", 0.19, 0.19, 0.19], ["F", "1b", 0.5, 0.5, 0.5]], "relaxed_in": "r²SCAN", "starting_structure": "a calculated one, made by putting other elements into a structure from the Materials Project or the Crystallography Open Database and relaxing it with the learned potential PET-OMat"}, "values": {"band_gap_eV": 6.21, "gap_type": "indirect", "valence_top_at": "X", "conduction_bottom_at": "Γ", "least_direct_gap_eV": 6.44, "least_direct_gap_at": "Γ", "band_gap_with_spin_orbit_eV": 6.21}, "ground_state": {"method": "r²SCAN", "program": "dft", "energy_above_hull_meV_per_atom": 38, "band_gap_eV": 4.9, "magnetic_order": "none"}, "notes_on_the_results": {"notes": ["Spin–orbit coupling doesn't change the gap in r²SCAN on this structure, and so is taken not to change HSE06's."], "on_the_method": {"known_error": "In our tests on 19 crystals other than halides to which it gave over 6 eV, HSE06 missed the measured gap, mostly an edge of absorption, by 0.65 eV on average, and was usually too narrow."}}, "run_times": {"this_property": ["HSE06 single point with band energies (9 atoms, 54 k-points, bands at 2 k-points): 9 s on 16 vCPUs (Intel Xeon).", "r²SCAN+SOC single point with band energies (9 atoms, 5×5×5 k-mesh, with a search for the band edges over many further k-points): 10 s on 16 vCPUs (Intel Xeon).", "Together these used 5.1 vCPU-minutes.", "Of these, the runs added for a study of the band edges with spin–orbit coupling (methods run: r²SCAN+SOC) used 2.7 vCPU-minutes.", "A calculation may also rest on runs that weren't added for it."]}}